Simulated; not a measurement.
{"material": "amorphous Al₀.₉Hf₀.₁O₁.₅₅ on Si₃Ge", "family": "amorphous insulators on silicon, germanium and other cubic channels", "design": {"channel": "Si3Ge", "host": "Al", "guest": "Hf", "share": 0.1, "nitrogen": 0}, "what": "one periodic stack of amorphous Al₀.₉Hf₀.₁O₁.₅₅ and Si₃Ge(001), with two interfaces", "formula": "Al48Hf5Ge24O98Si64", "method": "A stack is periodic, with two abrupt interfaces on Si₃Ge(001), and has no native oxide, interlayer, hydrogen or fixed charge. The insulator has just enough extra anions to take the electrons of the faces' cut bonds. The channel is an unstrained, ordered cell of eight atoms, and not a random alloy. The insulator was melted and quenched between the faces by the learned potential PET-MAD, with every mass set to 25 u, under restraints that keep the channel whole, its back bonds free of anions, the anions apart and the film unpolarised. Then r²SCAN relaxed it for up to about eight steps at one k-point, with the channel's inner planes held, and lined up the two sides by the potentials at their atoms. The insulator's edges are medians over 6 cells of the glass alone, which PET-MAD quenched and r²SCAN relaxed. They are from PBE0 with 1/ε∞ of exact exchange, in one snapshot of PET-MAD's zero-point and 300 K vibrations. The channel's edges are HSE06's at r²SCAN's lattice, with the valence edge raised as spin–orbit coupling raises r²SCAN's. The code is our DFT code, but for the channel's lattice and spin–orbit shift and the glass's ε∞, which are VASP's.", "check_against_measurements": {"summary": "This method failed its check, against internal photoemission from one group on 12 channels and photoemission from seven groups on silicon. Between channels, a change in the insulator's conduction edge over the channel's valence edge was 0.68 eV off (root mean square), where 0.5 was allowed and predicting no change gives 0.70. A change of insulator was 0.69 eV off for electrons, against 0.64, and 0.87 for holes, against 0.92. Without silica, both were about twice as far off as predicting no change. Against internal photoemission, the conduction edges of insulators other than silica lay 0.5 eV too low on silicon, on average, and 0.5 eV too high on germanium. Barriers for holes were 0.7 eV too high on average, and Al₂O₃'s and HfO₂'s on silicon 0.9 to 2.3 eV too high. Nine of the alloy channels weren't compared, SiGe among them. The channel's gap, which the barrier for electrons subtracts, is unchecked, as are the density, the permittivity and the bonds.", "properties": {}}, "caveats": ["The potential feels no long-range field, and it sets where the ions near the interface end up, and so the interface's dipole. Melting eight pairs again in r²SCAN moved their mean barriers by up to 0.7 eV, and the standard errors leave that out.", "A stack has a gap if r²SCAN gives it over 0.3 eV at its one k-point. The others are averaged in, and the mean is unsound if they are the majority.", "By our own rule, a cell is partly crystallised if its cations' strongest Bragg peak is over half a perfect crystal's. Glassy ones have 0.15 to 0.4 of it, and some lie between.", "The hybrid's gaps of these glasses can miss those of real films by about 2 eV either way. Silica's is 9.9 eV against a measured 8.9 (Afanas'ev and Stesmans, 2000)."], "against_photoemission": "This very pair wasn't compared. In the check's Al₂O₃ on Si, the insulator's conduction edge over the channel's valence edge is 1.37 eV below the median of 4 series of measurements (whose values span 0.6 eV), and the barrier for holes is 1.87 eV above the median of 6 series of measurements (whose values span 1.0 eV). This design may miss by another amount.", "this_stack": {"electron_barrier_ev": null, "hole_barrier_ev": null, "r2scan_gap_at_one_k_point_ev": 0.399}, "mean_of_all_stacks": {"electron_barrier_ev": null, "hole_barrier_ev": null, "percent_with_a_gap": 100.0}, "partly_crystallised": false, "strongest_bragg_peak_of_the_cations": 0.27, "mean_atom_of_the_channel_faces": {"bonds_to_insulator_anions": 1.875, "bonds_to_insulator_cations": 0.0, "bonds_along_the_face": 0.0, "share_with_under_four_bonds": 0.125}, "largest_force_left_ev_angstrom": 0.107, "quench_ps": 14.1, "structure_from_learned_potential": {"lattice_angstrom": [[10.99, 0.0, 0.0], [0.0, 10.99, 0.0], [0.0, 0.0, 31.048]], "sites_fractional": [["Si", 0.9532, 0.9558, 0.4479], ["Si", 0.2945, 0.2865, 0.4475], ["Si", 0.9795, 0.4906, 0.439], ["Si", 0.2805, 0.7779, 0.4461], ["Si", 0.4837, 0.992, 0.4511], ["Si", 0.7759, 0.2751, 0.4381], ["Si", 0.4814, 0.5052, 0.4356], ["Si", 0.7981, 0.7704, 0.4489], ["Ge", 0.1326, 0.3731, 0.4026], ["Si", 0.3849, 0.1327, 0.4018], ["Ge", 0.1208, 0.8753, 0.404], ["Si", 0.3676, 0.638, 0.3945], ["Ge", 0.6236, 0.3793, 0.3972], ["Si", 0.8755, 0.1158, 0.4004], ["Ge", 0.6292, 0.8704, 0.4081], ["Si", 0.8796, 0.6352, 0.396], ["Si", 0.0033, 0.2459, 0.3566], ["Ge", 0.2501, 0.0063, 0.3574], ["Si", 0.0062, 0.7549, 0.3536], ["Ge", 0.2465, 0.5015, 0.3535], ["Si", 0.5019, 0.2499, 0.3537], ["Ge", 0.7458, 0.9965, 0.356], ["Si", 0.5057, 0.7544, 0.3552], ["Ge", 0.7513, 0.5062, 0.3532], ["Si", 0.1236, 0.1264, 0.3097], ["Si", 0.3764, 0.3736, 0.3097], ["Si", 0.1236, 0.6264, 0.3097], ["Si", 0.3764, 0.8736, 0.3097], ["Si", 0.6236, 0.1264, 0.3097], ["Si", 0.8764, 0.3736, 0.3097], ["Si", 0.6236, 0.6264, 0.3097], ["Si", 0.8764, 0.8736, 0.3097], ["Si", 0.9986, 0.0014, 0.2664], ["Si", 0.2514, 0.2486, 0.2664], ["Si", 0.9986, 0.5014, 0.2664], ["Si", 0.2514, 0.7486, 0.2664], ["Si", 0.4986, 0.0014, 0.2664], ["Si", 0.7514, 0.2486, 0.2664], ["Si", 0.4986, 0.5014, 0.2664], ["Si", 0.7514, 0.7486, 0.2664], ["Ge", 0.1236, 0.3736, 0.2222], ["Si", 0.3764, 0.1264, 0.2222], ["Ge", 0.1236, 0.8736, 0.2222], ["Si", 0.3764, 0.6264, 0.2222], ["Ge", 0.6236, 0.3736, 0.2222], ["Si", 0.8764, 0.1264, 0.2222], ["Ge", 0.6236, 0.8736, 0.2222], ["Si", 0.8764, 0.6264, 0.2222], ["Si", 0.9986, 0.2486, 0.177], ["Ge", 0.2514, 0.0014, 0.177], ["Si", 0.9986, 0.7486, 0.177], ["Ge", 0.2514, 0.5014, 0.177], ["Si", 0.4986, 0.2486, 0.177], ["Ge", 0.7514, 0.0014, 0.177], ["Si", 0.4986, 0.7486, 0.177], ["Ge", 0.7514, 0.5014, 0.177], ["Si", 0.1236, 0.1264, 0.1327], ["Si", 0.3764, 0.3736, 0.1327], ["Si", 0.1236, 0.6264, 0.1327], ["Si", 0.3764, 0.8736, 0.1327], ["Si", 0.6236, 0.1264, 0.1327], ["Si", 0.8764, 0.3736, 0.1327], ["Si", 0.6236, 0.6264, 0.1327], ["Si", 0.8764, 0.8736, 0.1327], ["Si", 0.999, 0.999, 0.0907], ["Si", 0.2616, 0.241, 0.0917], ["Si", 0.0033, 0.4989, 0.0877], ["Si", 0.2536, 0.7453, 0.0867], ["Si", 0.5008, 0.999, 0.0865], ["Si", 0.7524, 0.2454, 0.0882], ["Si", 0.5015, 0.495, 0.0878], ["Si", 0.7589, 0.7402, 0.0887], ["Ge", 0.1361, 0.362, 0.0499], ["Si", 0.3787, 0.1303, 0.0416], ["Ge", 0.1203, 0.8751, 0.0455], ["Si", 0.3797, 0.615, 0.0417], ["Ge", 0.6222, 0.3604, 0.0419], ["Si", 0.8794, 0.1209, 0.0454], ["Ge", 0.6261, 0.8587, 0.0453], ["Si", 0.8822, 0.6189, 0.0398], ["Si", 0.0167, 0.2386, 0.0059], ["Ge", 0.2181, 0.0306, 0.0008], ["Si", 0.9878, 0.7681, 0.9986], ["Ge", 0.2693, 0.4611, 0.9964], ["Si", 0.4955, 0.2528, 0.9916], ["Ge", 0.7725, 0.9695, 0.0009], ["Si", 0.5285, 0.712, 0.0001], ["Ge", 0.7347, 0.498, 0.9926], ["O", 0.9999, 0.7054, 0.7831], ["O", 0.9909, 0.049, 0.6527], ["Al", 0.3552, 0.9768, 0.7675], ["O", 0.3122, 0.8157, 0.7684], ["Al", 0.4019, 0.3737, 0.6364], ["O", 0.6381, 0.6649, 0.6393], ["O", 0.638, 0.2288, 0.5639], ["Al", 0.5302, 0.1001, 0.5491], ["O", 0.8285, 0.8732, 0.6421], ["O", 0.7258, 0.732, 0.7157], ["O", 0.3539, 0.8097, 0.8845], ["O", 0.4008, 0.7712, 0.6306], ["Al", 0.6838, 0.2635, 0.6173], ["O", 0.6256, 0.4687, 0.7009], ["O", 0.0044, 0.4372, 0.6042], ["O", 0.7632, 0.4407, 0.9345], ["O", 0.1939, 0.0076, 0.751], ["O", 0.5854, 0.9171, 0.6705], ["Al", 0.9988, 0.0721, 0.5445], ["O", 0.998, 0.4545, 0.7692], ["Al", 0.6327, 0.0825, 0.9122], ["Hf", 0.1305, 0.821, 0.7498], ["O", 0.5032, 0.6294, 0.7503], ["O", 0.1716, 0.8897, 0.6821], ["O", 0.2715, 0.9698, 0.9534], ["O", 0.9567, 0.8365, 0.7189], ["Al", 0.8421, 0.4361, 0.787], ["Al", 0.9278, 0.3976, 0.9282], ["O", 0.1959, 0.1617, 0.6855], ["Hf", 0.2144, 0.7179, 0.6397], ["O", 0.8801, 0.8574, 0.9795], ["Al", 0.0023, 0.8889, 0.6681], ["O", 0.7476, 0.4215, 0.6206], ["O", 0.3812, 0.018, 0.8198], ["O", 0.5523, 0.9816, 0.5854], ["O", 0.6148, 0.1873, 0.7149], ["O", 0.3025, 0.2667, 0.9035], ["Al", 0.9886, 0.1431, 0.8755], ["O", 0.3723, 0.1333, 0.5591], ["Al", 0.716, 0.345, 0.5288], ["Al", 0.441, 0.9188, 0.8556], ["O", 0.7231, 0.9689, 0.8668], ["O", 0.1473, 0.1104, 0.5646], ["O", 0.377, 0.8882, 0.457], ["Al", 0.1367, 0.4009, 0.7906], ["O", 0.0799, 0.3406, 0.6908], ["Al", 0.0266, 0.6829, 0.9048], ["O", 0.9651, 0.2853, 0.8941], ["O", 0.7274, 0.246, 0.485], ["Al", 0.9007, 0.6074, 0.5256], ["O", 0.1593, 0.6782, 0.708], ["O", 0.356, 0.2698, 0.8158], ["O", 0.777, 0.3904, 0.8396], ["Al", 0.1683, 0.4651, 0.5945], ["Al", 0.948, 0.8107, 0.8237], ["O", 0.188, 0.5324, 0.6501], ["Al", 0.4572, 0.7546, 0.7837], ["O", 0.9994, 0.0153, 0.4921], ["O", 0.2325, 0.7204, 0.4897], ["O", 0.0417, 0.7799, 0.6276], ["Al", 0.2303, 0.299, 0.7169], ["Al", 0.3198, 0.6595, 0.8671], ["O", 0.1091, 0.143, 0.9826], ["O", 0.6233, 0.6139, 0.9794], ["O", 0.0073, 0.7411, 0.5376], ["Al", 0.6992, 0.7988, 0.6652], ["O", 0.0011, 0.5588, 0.4836], ["O", 0.5429, 0.8181, 0.8291], ["O", 0.378, 0.6241, 0.815], ["O", 0.4958, 0.99, 0.9031], ["O", 0.9643, 0.0167, 0.905], ["O", 0.1784, 0.4667, 0.9517], ["Al", 0.3917, 0.8933, 0.9331], ["O", 0.2892, 0.3454, 0.599], ["Hf", 0.0643, 0.5204, 0.7025], ["Al", 0.5372, 0.3292, 0.7125], ["O", 0.77, 0.6859, 0.4951], ["Al", 0.036, 0.1794, 0.6847], ["Al", 0.9791, 0.3491, 0.5559], ["Al", 0.9318, 0.7945, 0.5854], ["Al", 0.5704, 0.0174, 0.7174], ["Al", 0.612, 0.6163, 0.5143], ["O", 0.2045, 0.6236, 0.5793], ["O", 0.5532, 0.3174, 0.645], ["O", 0.8045, 0.8252, 0.797], ["Al", 0.2449, 0.2441, 0.5492], ["O", 0.9141, 0.959, 0.5745], ["O", 0.7698, 0.1516, 0.6413], ["O", 0.3882, 0.4016, 0.4554], ["O", 0.6192, 0.1602, 0.8124], ["O", 0.3403, 0.5212, 0.895], ["O", 0.3762, 0.3386, 0.6933], ["O", 0.8585, 0.4373, 0.5352], ["Al", 0.1652, 0.4901, 0.8946], ["O", 0.1537, 0.2529, 0.7667], ["O", 0.5378, 0.367, 0.8728], ["O", 0.7809, 0.5749, 0.768], ["O", 0.9201, 0.7844, 0.8794], ["O", 0.9962, 0.5255, 0.9053], ["O", 0.7237, 0.0168, 0.7454], ["O", 0.4039, 0.0443, 0.717], ["Al", 0.8522, 0.03, 0.622], ["Al", 0.7661, 0.2236, 0.8274], ["O", 0.9405, 0.3398, 0.9803], ["Al", 0.5016, 0.6679, 0.6046], ["O", 0.2583, 0.2296, 0.4921], ["O", 0.5332, 0.0519, 0.4944], ["O", 0.06, 0.7222, 0.9573], ["Al", 0.7746, 0.1665, 0.7339], ["O", 0.5279, 0.9047, 0.7593], ["O", 0.901, 0.1357, 0.8233], ["Al", 0.2706, 0.0152, 0.5798], ["Al", 0.4065, 0.3805, 0.9084], ["Hf", 0.0564, 0.1001, 0.7852], ["O", 0.1599, 0.6516, 0.8745], ["O", 0.732, 0.9909, 0.9454], ["O", 0.3355, 0.0077, 0.6335], ["Al", 0.2684, 0.0225, 0.686], ["O", 0.1345, 0.3685, 0.5454], ["O", 0.9418, 0.1445, 0.7297], ["O", 0.5664, 0.1808, 0.9548], ["O", 0.7169, 0.2058, 0.8865], ["O", 0.8805, 0.3801, 0.442], ["O", 0.5097, 0.3856, 0.7698], ["O", 0.9201, 0.204, 0.5581], ["O", 0.4642, 0.7886, 0.9637], ["O", 0.9147, 0.5637, 0.6741], ["O", 0.6224, 0.4673, 0.5288], ["O", 0.0468, 0.9214, 0.804], ["O", 0.5406, 0.6993, 0.5534], ["Al", 0.4733, 0.9237, 0.6281], ["Al", 0.1706, 0.74, 0.5403], ["O", 0.5394, 0.611, 0.4644], ["O", 0.4668, 0.5197, 0.6247], ["O", 0.226, 0.8644, 0.5709], ["Al", 0.3995, 0.5105, 0.7735], ["Al", 0.8573, 0.7335, 0.7513], ["Al", 0.8411, 0.9262, 0.9048], ["Al", 0.6938, 0.3649, 0.889], ["Al", 0.6197, 0.4954, 0.6448], ["Al", 0.5089, 0.2818, 0.8172], ["O", 0.4196, 0.3718, 0.9693], ["O", 0.1626, 0.399, 0.8457], ["O", 0.7864, 0.2929, 0.7688], ["O", 0.8544, 0.6466, 0.5835], ["Al", 0.8774, 0.5226, 0.6201], ["O", 0.2504, 0.4591, 0.7536], ["Hf", 0.6699, 0.9467, 0.8048], ["Al", 0.6532, 0.5951, 0.7343], ["Al", 0.2439, 0.2495, 0.8534], ["O", 0.1269, 0.1432, 0.8442]]}, "structure_after_r2scan": {"lattice_angstrom": [[10.99, 0.0, 0.0], [0.0, 10.99, 0.0], [0.0, 0.0, 31.048]], "sites_fractional": [["Si", 0.947, 0.9557, 0.4492], ["Si", 0.2916, 0.2884, 0.4485], ["Si", 0.9758, 0.4916, 0.4405], ["Si", 0.2762, 0.777, 0.4468], ["Si", 0.479, 0.992, 0.4514], ["Si", 0.7723, 0.277, 0.439], ["Si", 0.4783, 0.5063, 0.4368], ["Si", 0.7941, 0.7712, 0.4501], ["Ge", 0.1305, 0.3753, 0.403], ["Si", 0.382, 0.1345, 0.4023], ["Ge", 0.1171, 0.878, 0.404], ["Si", 0.3646, 0.638, 0.3945], ["Ge", 0.6209, 0.3819, 0.3969], ["Si", 0.8739, 0.1169, 0.4006], ["Ge", 0.6272, 0.8716, 0.408], ["Si", 0.877, 0.6369, 0.3966], ["Si", 0.0028, 0.2459, 0.3575], ["Ge", 0.2501, 0.0064, 0.3579], ["Si", 0.0053, 0.754, 0.3539], ["Ge", 0.2462, 0.501, 0.3535], ["Si", 0.5009, 0.2494, 0.3541], ["Ge", 0.7459, 0.997, 0.3559], ["Si", 0.5042, 0.7541, 0.3561], ["Ge", 0.7521, 0.5065, 0.3537], ["Si", 0.1236, 0.1264, 0.3097], ["Si", 0.3764, 0.3736, 0.3097], ["Si", 0.1236, 0.6264, 0.3097], ["Si", 0.3764, 0.8736, 0.3097], ["Si", 0.6236, 0.1264, 0.3097], ["Si", 0.8764, 0.3736, 0.3097], ["Si", 0.6236, 0.6264, 0.3097], ["Si", 0.8764, 0.8736, 0.3097], ["Si", 0.9986, 0.0014, 0.2664], ["Si", 0.2514, 0.2486, 0.2664], ["Si", 0.9986, 0.5014, 0.2664], ["Si", 0.2514, 0.7486, 0.2664], ["Si", 0.4986, 0.0014, 0.2664], ["Si", 0.7514, 0.2486, 0.2664], ["Si", 0.4986, 0.5014, 0.2664], ["Si", 0.7514, 0.7486, 0.2664], ["Ge", 0.1236, 0.3736, 0.2222], ["Si", 0.3764, 0.1264, 0.2222], ["Ge", 0.1236, 0.8736, 0.2222], ["Si", 0.3764, 0.6264, 0.2222], ["Ge", 0.6236, 0.3736, 0.2222], ["Si", 0.8764, 0.1264, 0.2222], ["Ge", 0.6236, 0.8736, 0.2222], ["Si", 0.8764, 0.6264, 0.2222], ["Si", 0.9986, 0.2486, 0.177], ["Ge", 0.2514, 0.0014, 0.177], ["Si", 0.9986, 0.7486, 0.177], ["Ge", 0.2514, 0.5014, 0.177], ["Si", 0.4986, 0.2486, 0.177], ["Ge", 0.7514, 0.0014, 0.177], ["Si", 0.4986, 0.7486, 0.177], ["Ge", 0.7514, 0.5014, 0.177], ["Si", 0.1236, 0.1264, 0.1327], ["Si", 0.3764, 0.3736, 0.1327], ["Si", 0.1236, 0.6264, 0.1327], ["Si", 0.3764, 0.8736, 0.1327], ["Si", 0.6236, 0.1264, 0.1327], ["Si", 0.8764, 0.3736, 0.1327], ["Si", 0.6236, 0.6264, 0.1327], ["Si", 0.8764, 0.8736, 0.1327], ["Si", 0.9979, 0.9995, 0.0908], ["Si", 0.2593, 0.2432, 0.0921], ["Si", 0.0016, 0.5005, 0.088], ["Si", 0.2512, 0.7475, 0.087], ["Si", 0.4986, 0.0005, 0.0871], ["Si", 0.7506, 0.2468, 0.0884], ["Si", 0.4999, 0.4962, 0.088], ["Si", 0.7569, 0.7421, 0.0888], ["Ge", 0.133, 0.3643, 0.0504], ["Si", 0.3748, 0.1311, 0.042], ["Ge", 0.1182, 0.8764, 0.0449], ["Si", 0.3762, 0.6172, 0.0425], ["Ge", 0.6203, 0.3626, 0.0419], ["Si", 0.8764, 0.1219, 0.0459], ["Ge", 0.623, 0.8622, 0.046], ["Si", 0.8802, 0.6204, 0.0399], ["Si", 0.0128, 0.2405, 0.007], ["Ge", 0.2138, 0.0347, 0.0012], ["Si", 0.9822, 0.7713, 0.9989], ["Ge", 0.2656, 0.4646, 0.998], ["Si", 0.4889, 0.2564, 0.9932], ["Ge", 0.7685, 0.9722, 0.002], ["Si", 0.5242, 0.7164, 0.0017], ["Ge", 0.7288, 0.5043, 0.9944], ["O", 0.9894, 0.7048, 0.7843], ["O", 0.9774, 0.0476, 0.6543], ["Al", 0.3431, 0.9749, 0.7685], ["O", 0.3011, 0.8142, 0.7694], ["Al", 0.3888, 0.3738, 0.6374], ["O", 0.6257, 0.6638, 0.6404], ["O", 0.6256, 0.23, 0.5643], ["Al", 0.5185, 0.1007, 0.5502], ["O", 0.8156, 0.8729, 0.6439], ["O", 0.7139, 0.7307, 0.7168], ["O", 0.3456, 0.8097, 0.8861], ["O", 0.3889, 0.771, 0.6317], ["Al", 0.6708, 0.2632, 0.6178], ["O", 0.6129, 0.4674, 0.7019], ["O", 0.9918, 0.4389, 0.6045], ["O", 0.7548, 0.4417, 0.9363], ["O", 0.1821, 0.0063, 0.7521], ["O", 0.5729, 0.916, 0.6719], ["Al", 0.9868, 0.0726, 0.546], ["O", 0.9873, 0.4535, 0.7711], ["Al", 0.6235, 0.0846, 0.9136], ["Hf", 0.1188, 0.8195, 0.7509], ["O", 0.4932, 0.6285, 0.7518], ["O", 0.1585, 0.8889, 0.6832], ["O", 0.2639, 0.9724, 0.9535], ["O", 0.945, 0.8333, 0.7198], ["Al", 0.8317, 0.4355, 0.7886], ["Al", 0.9194, 0.399, 0.9302], ["O", 0.1822, 0.16, 0.6871], ["Hf", 0.2017, 0.7171, 0.6408], ["O", 0.8731, 0.8594, 0.9797], ["Al", 0.9889, 0.8873, 0.6693], ["O", 0.7354, 0.4215, 0.6215], ["O", 0.3691, 0.0167, 0.8207], ["O", 0.5408, 0.9841, 0.5871], ["O", 0.6028, 0.1864, 0.7161], ["O", 0.2915, 0.2698, 0.9059], ["Al", 0.9783, 0.1444, 0.8772], ["O", 0.3606, 0.1332, 0.56], ["Al", 0.7045, 0.3463, 0.5295], ["Al", 0.4302, 0.9196, 0.8569], ["O", 0.7158, 0.9688, 0.8679], ["O", 0.1355, 0.1117, 0.5658], ["O", 0.3743, 0.886, 0.4564], ["Al", 0.1272, 0.4015, 0.7921], ["O", 0.0673, 0.3398, 0.6919], ["Al", 0.0181, 0.6844, 0.9057], ["O", 0.9566, 0.2859, 0.8963], ["O", 0.7192, 0.2493, 0.4853], ["Al", 0.892, 0.6074, 0.5266], ["O", 0.1486, 0.6769, 0.7086], ["O", 0.3457, 0.2707, 0.8185], ["O", 0.7674, 0.3918, 0.8412], ["Al", 0.1562, 0.4651, 0.5952], ["Al", 0.9362, 0.8098, 0.8247], ["O", 0.1754, 0.5312, 0.6509], ["Al", 0.4468, 0.7545, 0.7847], ["O", 0.9906, 0.0146, 0.4938], ["O", 0.2265, 0.7214, 0.4905], ["O", 0.0293, 0.7791, 0.6285], ["Al", 0.2176, 0.2977, 0.7177], ["Al", 0.3106, 0.6602, 0.8683], ["O", 0.105, 0.1465, 0.9829], ["O", 0.6196, 0.6196, 0.9802], ["O", 0.9981, 0.7416, 0.5382], ["Al", 0.6864, 0.7976, 0.6665], ["O", 0.9947, 0.5578, 0.4854], ["O", 0.532, 0.8186, 0.8303], ["O", 0.3686, 0.6244, 0.8165], ["O", 0.4873, 0.9919, 0.9037], ["O", 0.9551, 0.0179, 0.9065], ["O", 0.1718, 0.4707, 0.9537], ["Al", 0.3844, 0.8947, 0.9343], ["O", 0.2764, 0.3452, 0.5999], ["Hf", 0.0527, 0.5196, 0.7035], ["Al", 0.5246, 0.3281, 0.7138], ["O", 0.7635, 0.6875, 0.4958], ["Al", 0.0226, 0.1783, 0.686], ["Al", 0.9668, 0.3498, 0.5564], ["Al", 0.9217, 0.7944, 0.5857], ["Al", 0.5587, 0.0165, 0.7189], ["Al", 0.6036, 0.6182, 0.516], ["O", 0.193, 0.6238, 0.5802], ["O", 0.5404, 0.3177, 0.6455], ["O", 0.7928, 0.8222, 0.7979], ["Al", 0.2338, 0.245, 0.5502], ["O", 0.9027, 0.959, 0.576], ["O", 0.7572, 0.1516, 0.6417], ["O", 0.3873, 0.4016, 0.4565], ["O", 0.6082, 0.1621, 0.8141], ["O", 0.3317, 0.5226, 0.8964], ["O", 0.3635, 0.3376, 0.6943], ["O", 0.8467, 0.4387, 0.5356], ["Al", 0.1568, 0.4914, 0.8966], ["O", 0.1436, 0.2533, 0.768], ["O", 0.5285, 0.3682, 0.8743], ["O", 0.7705, 0.5732, 0.7688], ["O", 0.9102, 0.7851, 0.8807], ["O", 0.9881, 0.527, 0.9075], ["O", 0.7119, 0.0168, 0.7474], ["O", 0.3916, 0.0421, 0.718], ["Al", 0.8387, 0.0284, 0.6235], ["Al", 0.7552, 0.2247, 0.8291], ["O", 0.9353, 0.3428, 0.9821], ["Al", 0.4896, 0.6678, 0.6055], ["O", 0.2518, 0.2332, 0.493], ["O", 0.5242, 0.0501, 0.4956], ["O", 0.0545, 0.7274, 0.9574], ["Al", 0.7622, 0.1666, 0.7359], ["O", 0.517, 0.9039, 0.7605], ["O", 0.891, 0.1379, 0.825], ["Al", 0.2588, 0.0161, 0.5808], ["Al", 0.3976, 0.3819, 0.91], ["Hf", 0.0461, 0.1007, 0.7869], ["O", 0.1509, 0.6523, 0.8753], ["O", 0.7233, 0.9939, 0.9469], ["O", 0.3229, 0.0073, 0.6346], ["Al", 0.2556, 0.0214, 0.6872], ["O", 0.1221, 0.3686, 0.5459], ["O", 0.9293, 0.1442, 0.7312], ["O", 0.5566, 0.185, 0.9553], ["O", 0.7077, 0.2072, 0.8879], ["O", 0.8786, 0.3797, 0.4427], ["O", 0.4976, 0.3849, 0.7709], ["O", 0.9078, 0.2049, 0.5585], ["O", 0.4599, 0.7934, 0.9652], ["O", 0.9032, 0.5629, 0.6751], ["O", 0.6107, 0.4685, 0.5298], ["O", 0.0334, 0.9217, 0.8048], ["O", 0.532, 0.7018, 0.5548], ["Al", 0.461, 0.9241, 0.6294], ["Al", 0.1612, 0.7409, 0.541], ["O", 0.5352, 0.6126, 0.4654], ["O", 0.4539, 0.5196, 0.6255], ["O", 0.2148, 0.8658, 0.5713], ["Al", 0.3886, 0.5107, 0.775], ["Al", 0.8461, 0.7313, 0.7521], ["Al", 0.8323, 0.9269, 0.9067], ["Al", 0.6847, 0.3666, 0.8908], ["Al", 0.6064, 0.4936, 0.6457], ["Al", 0.4983, 0.2828, 0.8189], ["O", 0.4119, 0.3754, 0.9709], ["O", 0.1522, 0.3992, 0.8475], ["O", 0.7752, 0.2928, 0.7705], ["O", 0.8443, 0.647, 0.5841], ["Al", 0.8649, 0.5234, 0.6211], ["O", 0.2397, 0.4606, 0.7552], ["Hf", 0.6601, 0.9442, 0.8063], ["Al", 0.6424, 0.5935, 0.7352], ["Al", 0.2332, 0.25, 0.8558], ["O", 0.1167, 0.1436, 0.8459]]}, "definitions": "The barrier for holes is the channel's valence edge less the insulator's, and that for electrons is the insulator's conduction edge less the channel's. By our own rule, the glass's valence edge passes over one filled level for every 20 anions, which in oxides usually puts it 0.2 to 0.7 eV under the highest, and with nitrogen can put it further. Its conduction edge passes over up to as many empty levels that are spread over fewer than ten atoms.", "notes_on_the_results": {"why_null": "On silicon, melts by this potential put the conduction edges of Al₂O₃, AlN and ZrO₂ 0.9 to 1.7 eV below those from internal photoemission. Si₃Ge wasn't compared, but its faces are mostly silicon, so its barriers are left null too where the cations are mostly Al or mostly Zr."}, "run_times": ["r²SCAN and HSE06 on the channel's crystal in our DFT code (8 atoms): 120 s on 16 vCPUs (Intel Xeon).", "melt, quench and vibrations of the glass with PET-MAD, 6 runs (120 atoms): 1,011 to 3,952 s each on 4 vCPUs (AMD EPYC, Intel Xeon).", "r²SCAN relaxation of the glass in our DFT code, 6 runs (120 atoms): 106 to 282 s each on 16 vCPUs (AMD EPYC, Intel Xeon).", "levels of the glass in our DFT code, once with HSE06 and twice with dielectric-dependent PBE0, 6 runs (120 atoms): 231 to 403 s each on 16 vCPUs (AMD EPYC, Intel Xeon).", "melt and quench of the insulator on the channel with PET-MAD, 10 runs (239 atoms): 522 to 1,319 s each on 16 vCPUs (AMD EPYC, Intel Xeon).", "r²SCAN relaxation of the stack in our DFT code, 10 runs (239 atoms): 131 to 323 s each on 16 vCPUs (AMD EPYC, Intel Xeon)."]}